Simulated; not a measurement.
{"formula": "GaAs", "space_group": "F-43m", "property": "a dopant's or impurity's charge states, levels and formation energy", "of": {"defect": "Zr on Ga's site"}, "series": ["Guests on Ga's site in GaAs (F-43m)", "Zr on Ga's site in different crystals"], "results": {"r²SCAN": {"method": {"name": "r²SCAN supercell at one k-point, searched from several starting structures in PBEsol, corrected for its size, and set against HSE06's band edges, with the energies of the states that are stable or nearly so from a larger supercell of 128 atoms at four k-points", "program": "VASP 6.6.1 for the supercells and the alignment of the band edges, and our DFT code for the host's permittivities, gap in HSE06 and competing phases, with our own scripts for the search, the relaxations and the size correction", "known_error": "As it's run here, against 33 measured levels of 4d and 5d metals on a site (21 in Si or Ge), this method was 0.18 eV off on average, or 14% of the gap (35% at worst), and mostly too high, where guessing mid-gap is 26% off. Any that it didn't find in the gap (5) count as at its edge. That passed our mark. As it's run here, 16 levels of single donors were 0.12 eV from measured ones on average, or 39% of their mean depth. It gave no value for 4 more, which may be the harder ones. The tests of the method as it's run here weren't blind: the calculation, and our rules for which values count, were refined after results on those cases had been seen, though nothing was fitted to them. With earlier builds and no larger supercell, a blind test missed our pass mark on 20 donors, whose depths were 0.15 eV from measured ones on average (75% of the mean depth). Formation energies were checked only for 8 interstitial 3d metals in Si, and were 0.43 eV (16%) from measured ones on average, and mostly too low.", "formation_energies": "They are VASP's, all lowered by 0.01 eV, which is our DFT code's difference from it on single points at a charge of +1, each with its own elements. That is because VASP's PAW files here are lighter."}, "values": {"host_band_gap_in_HSE06_eV": 1.36, "stable_charges": [1, 0], "transition_levels": [{"charges": "+1/0", "above_valence_band_eV": 1.06, "below_conduction_band_eV": 0.3}], "formation_energy_with_fermi_level_at_valence_band_top_eV": {"+1": 1.6, "0": 2.66, "-1": 4.25}, "formation_energy_with_fermi_level_in_mid_gap_eV": 2.28, "growth_for_these_energies": {"favours_the_defect": "most", "chemical_potentials_from_elements_at_0_K_eV": {"Zr": -1.85, "Ga": -0.08}, "in_equilibrium_with": ["solid ZrAs from the Materials Project"]}, "unpaired_electrons": {"+1": 0, "0": 1}, "capture_of_a_carrier": {"check_of_the_relaxation_energy": {"method": "r²SCAN in VASP, on its own structures, corrected for each cell's size", "in_the_first_supercell_at_one_k_point_eV": 0.1, "in_128_atoms_with_four_k_points_eV": 0.1}, "charge_before": 0, "captures": "hole", "zero_phonon_line_eV": 1.06, "relaxation_energy_eV": 0.1, "mean_phonon_energy_meV": null, "huang_rhys_factor": null, "classical_barrier_to_nonradiative_capture_eV": null, "emission_peak_if_radiative_eV": 0.96, "emission_width_at_300_K_eV": 0.17}}, "bader_charges": {"method": "Bader's partition of r²SCAN's density in our DFT code, on VASP's structures and spins, in units of e. They are usually much smaller than formal charges.", "by_the_cell's_charge": {"+1": {"guest": 1.78, "atom_that_it_replaces": 0.77, "nearest_neighbours": [{"element": "As", "count": 4, "mean_charge": -0.97, "in_the_perfect_crystal": -0.77}]}, "0": {"guest": 1.58, "atom_that_it_replaces": 0.77, "nearest_neighbours": [{"element": "As", "count": 4, "mean_charge": -0.98, "in_the_perfect_crystal": -0.77}]}}}, "second_code": {"method": "Our DFT code repeated the stable states in r²SCAN as single points on VASP's structures and spins, with its own PAW files and its own energies of the elements. It then searched each for a lower electronic state, with the spin free and the atoms held. The structures, the band edges, any change in a larger supercell and any hydrogen-like estimate are taken from the first calculation, so those aren't checked.", "levels_above_valence_band": {"(+1/0)": {"VASP_eV": 1.06, "dft_eV": 1.06, "difference_as_percent_of_the_gap": 0.3}}, "formation_energy_from_the_elements_in_mid_gap": {"VASP_eV": 0.52, "dft_eV": 0.51, "difference_as_percent": -1.2}, "search_by_charge": {"+1": "It found no state more than 0.05 eV lower.", "0": "It found no state more than 0.05 eV lower."}}, "g0w0": {"method": "Our DFT code ran G₀W₀ from r²SCAN, without spin–orbit coupling, on the host's own cell, with a k-mesh of 4×4×4, and on the defect's closed shells, with the supercell's 54 sites and one k-point. A closed shell's quasiparticle gives the level with the atoms held, and our own code corrects that for the cell's size, taking its charge as a point. VASP's energy of the relaxation that follows is added where an electron leaves, and subtracted where one arrives. A level that takes several electrons at once is the mean of its steps. These levels weren't converged in the cell's size or checked against measurements, and a d or f level can depend strongly on the functional from which G₀W₀ starts.", "host's_gap_eV": 1.41, "levels": {"(+1/0)": {"r²SCAN's_level_as_percent_of_HSE06's_gap": 78, "G₀W₀'s_level_above_its_valence_band_eV": 1.22, "as_percent_of_its_gap": 86, "steps": [{"from_charge": 1, "to_charge": 0, "G₀W₀'s_level_with_the_atoms_held_eV": 1.36, "r²SCAN's_relaxation_energy_eV": 0.1, "change_in_a_larger_supercell_eV": -0.04}]}}}}, "HSE06": {"method": {"name": "HSE06 supercell at one k-point, with the atoms relaxed from where r²SCAN left them after a search in PBEsol, and corrected for its size, with r²SCAN's changes of energy in a larger supercell of 128 atoms at four k-points", "program": "Our DFT code, after the semilocal runs in VASP 6.6.1, with our own scripts for the search, the relaxations and the size correction", "known_error": "As it's run here, against 33 measured levels of 4d and 5d metals on a site (21 in Si or Ge), this method was 0.12 eV off on average, or 10% of the gap (32% at worst), and mostly too high, where guessing mid-gap is 26% off. Any that it didn't find in the gap (6) count as at its edge. That passed our mark. As it's run here, 19 levels of single donors were 0.10 eV from measured ones on average, or 32% of their mean depth. It gave no value for 1 more, which may be the harder ones. The tests of the method as it's run here weren't blind: the calculation, and our rules for which values count, were refined after results on those cases had been seen, though nothing was fitted to them. With an earlier build of VASP, no larger supercell and the atoms held, a blind test missed our pass mark on 20 donors, whose depths were 0.13 eV from measured ones on average (59% of the mean depth)."}, "values": {"host_band_gap_eV": 1.36, "stable_charges": [1, 0], "transition_levels": [{"charges": "+1/0", "above_valence_band_eV": 1.05, "below_conduction_band_eV": 0.31}], "capture_of_a_carrier": {"check_of_the_relaxation_energy": {"method": "r²SCAN in VASP, on its own structures, corrected for each cell's size", "in_the_first_supercell_at_one_k_point_eV": 0.1, "in_128_atoms_with_four_k_points_eV": 0.1}, "charge_before": 0, "captures": "hole", "zero_phonon_line_eV": 1.05, "relaxation_energy_eV": 0.1, "mean_phonon_energy_meV": null, "huang_rhys_factor": null, "classical_barrier_to_nonradiative_capture_eV": null, "emission_peak_if_radiative_eV": 0.94, "emission_width_at_300_K_eV": 0.17}}}, "DD-RSH-CAM": {"method": {"name": "DD-RSH-CAM supercell at one k-point, with the atoms relaxed from where r²SCAN left them after a search in PBEsol, and corrected for its size, with r²SCAN's changes of energy in a larger supercell of 128 atoms at four k-points", "program": "Our DFT code, after the semilocal runs in VASP 6.6.1, with our own scripts for the search, the relaxations and the size correction", "known_error": "As it's run here, against 31 measured levels of 4d and 5d metals on a site (21 in Si or Ge), this method was 0.17 eV off on average, or 13% of the gap (32% at worst), and mostly too high, where guessing mid-gap is 25% off. Any that it didn't find in the gap (6) count as at its edge. That passed our mark. It gave no value for 2 more. As it's run here, 20 levels of single donors were 0.15 eV from measured ones on average, or 50% of their mean depth, and mostly too deep. The tests of the method as it's run here weren't blind: the calculation, and our rules for which values count, were refined after results on those cases had been seen, though nothing was fitted to them. With an earlier build of VASP, no larger supercell and the atoms held, a blind test missed our pass mark on 17 donors, whose depths were 0.19 eV from measured ones on average (79% of the mean depth)."}, "values": {"host_band_gap_eV": 1.57, "stable_charges": [1, 0], "transition_levels": [{"charges": "+1/0", "above_valence_band_eV": 1.1, "below_conduction_band_eV": 0.48}], "capture_of_a_carrier": {"check_of_the_relaxation_energy": {"method": "r²SCAN in VASP, on its own structures, corrected for each cell's size", "in_the_first_supercell_at_one_k_point_eV": 0.1, "in_128_atoms_with_four_k_points_eV": 0.1}, "charge_before": 0, "captures": "hole", "zero_phonon_line_eV": 1.1, "relaxation_energy_eV": 0.11, "mean_phonon_energy_meV": null, "huang_rhys_factor": null, "classical_barrier_to_nonradiative_capture_eV": null, "emission_peak_if_radiative_eV": 0.99, "emission_width_at_300_K_eV": 0.18}}}}, "formation_energy_from_the_elements_in_mid_gap": {"about": "The guest comes from its element at 0 K, and any atom that it replaces returns to its own, so no compound limits their chemical potentials. The Fermi level is in the middle of HSE06's gap, and each method has its own lowest charge there. The elements have r²SCAN's structures and magnetic orders in each method, but for weak moments and moves worth under 0.05 eV, and any change that r²SCAN found in a larger supercell is added in each. Unless it's noted otherwise, the r²SCAN and rev-vdW-DF2 values are VASP's, shifted by our DFT code's difference from it on single points in r²SCAN. The HSE06 value comes from the same code and supercells as its levels, with no dispersion forces. The rev-vdW-DF2 value comes from single points in VASP on r²SCAN's structures and spins, at each charge within 0.5 eV of the lowest in r²SCAN. HSE06's and rev-vdW-DF2's formation energies haven't been checked against measurements. HSE06's value rests on elemental Zr, and a hybrid is poorly suited to a metal with partly filled d bands.", "r²SCAN": {"program": "VASP, shifted towards our DFT code", "charge": 1, "energy_eV": 0.51}, "HSE06": {"program": "our DFT code", "charge": 1, "energy_eV": 0.65, "by_charge_with_fermi_level_at_valence_band_top_eV": {"+1": -0.03, "0": 1.02}}, "rev-vdW-DF2": {"program": "VASP, shifted towards our DFT code", "charge": 1, "energy_eV": 0.77}, "agreement": {"on_the_sign": "they agree", "spread_eV": 0.26, "spread_as_percent_of_the_mean_size": 40}}, "explaining_quantities": {"about": "These are for the first supercell, and the charges that came out stable, except those whose energy is only an estimate. Each functional relaxes from the last one's structure, and stops once it's predicted to gain under 8 meV more (16 in r²SCAN, after its first step), so distances may be a few hundredths of an Å off its own minimum, or still the last one's. One k-point can split bonds that should be equal, by as much as 6% for a soft centre in a narrow gap, and so a splitting of that size doesn't show a real distortion. A guest's move off its site may be false too. Orbitals are Kohn–Sham ones at the supercell's one k-point, which misses the band edges, and count from that functional's own valence-band top with no correction for the cell's charge, so they aren't transition levels. The nearest atoms needn't all be bonded.", "host_band_edges_on_r²SCAN's_structure_with_the_mean_potentials_aligned": {"r²SCAN": {"valence_band_top_eV": 0.0, "conduction_band_bottom_eV": 0.93}, "HSE06": {"valence_band_top_eV": -0.17, "conduction_band_bottom_eV": 1.19}}, "host_static_permittivity_in_r²SCAN_principal_values": [13.6, 13.6, 13.6], "r²SCAN": {"moments_and_shares": "within VASP's atomic spheres", "nearest_atoms_of_the_replaced_atom_Å": {"As": [2.45, 2.45, 2.45, 2.45]}, "by_charge": {"+1": {"nearest_atoms_Å": {"As": [2.59, 2.59, 2.61, 2.61]}, "largest_move_of_a_host_atom_Å": 0.23, "the_cell's_moment_μB": 0, "highest_filled_orbital": {"eV": -0.26, "percent_on_the_guest": 3}, "lowest_empty_orbital": {"eV": 1.14, "percent_on_the_guest": 70}}, "0": {"nearest_atoms_Å": {"As": [2.6, 2.6, 2.62, 2.62]}, "largest_move_of_a_host_atom_Å": 0.22, "the_cell's_moment_μB": 1, "moment_on_the_guest_μB": 0.56, "highest_filled_orbital": {"eV": 1.01, "percent_on_the_guest": 71}, "lowest_empty_orbital": {"eV": 1.45, "percent_on_the_guest": 65}}}}, "HSE06": {"moments_and_shares": "Hirshfeld's and Voronoi's, in our DFT code", "nearest_atoms_of_the_replaced_atom_Å": {"As": [2.45, 2.45, 2.45, 2.45]}, "by_charge": {"+1": {"nearest_atoms_Å": {"As": [2.57, 2.58, 2.59, 2.6]}, "largest_move_of_a_host_atom_Å": 0.21, "the_cell's_moment_μB": 0, "highest_filled_orbital": {"eV": -0.33, "percent_on_the_guest": 2}, "lowest_empty_orbital": {"eV": 1.58, "percent_on_the_guest": 52}}, "0": {"no_atom_moved_in_this_functional": true, "nearest_atoms_Å": {"As": [2.57, 2.58, 2.6, 2.6]}, "largest_move_of_a_host_atom_Å": 0.2, "the_cell's_moment_μB": 1, "moment_on_the_guest_μB": 0.67, "highest_filled_orbital": {"eV": 0.87, "percent_on_the_guest": 56}, "lowest_empty_orbital": {"eV": 1.93, "percent_on_the_guest": 44}}}}, "DD-RSH-CAM": {"moments_and_shares": "Hirshfeld's and Voronoi's, in our DFT code", "nearest_atoms_of_the_replaced_atom_Å": {"As": [2.45, 2.45, 2.45, 2.45]}, "by_charge": {"+1": {"nearest_atoms_Å": {"As": [2.57, 2.57, 2.59, 2.59]}, "largest_move_of_a_host_atom_Å": 0.21, "the_cell's_moment_μB": 0, "highest_filled_orbital": {"eV": -0.31, "percent_on_the_guest": 2}, "lowest_empty_orbital": {"eV": 1.62, "percent_on_the_guest": 51}}, "0": {"no_atom_moved_in_this_functional": true, "nearest_atoms_Å": {"As": [2.57, 2.58, 2.6, 2.6]}, "largest_move_of_a_host_atom_Å": 0.2, "the_cell's_moment_μB": 1, "moment_on_the_guest_μB": 0.66, "highest_filled_orbital": {"eV": 0.9, "percent_on_the_guest": 56}, "lowest_empty_orbital": {"eV": 1.94, "percent_on_the_guest": 44}}}}}, "structure": {"host": {"relaxed_in": "r²SCAN", "relaxed_by": "our DFT code", "cell": {"a": 5.668}, "sites": [["Ga", "4a", 0, 0, 0], ["As", "4c", 0.25, 0.25, 0.25]], "starting_structure": "a measured one from the Crystallography Open Database"}, "defect_in_r²SCAN": {"supercell_vectors_Å": [[-8.502, 0.0, 8.502], [0.0, 8.502, 8.502], [-8.502, 8.502, 0.0]], "the_16_nearest_atoms_from_the_guest_by_charge_Å": {"+1": [["As", 1.52, -1.38, -1.58], ["As", -1.59, -1.38, 1.52], ["As", 1.43, 1.65, 1.42], ["As", -1.46, 1.62, -1.45], ["Ga", 2.86, -2.72, -0.01], ["Ga", -0.02, -2.73, 2.86], ["Ga", -0.05, -2.72, -2.92], ["Ga", -2.92, -2.73, -0.05], ["Ga", 2.83, 0.16, 2.83], ["Ga", -2.88, 0.15, -2.88], ["Ga", -2.91, 0.2, 2.85], ["Ga", 2.85, 0.2, -2.91], ["Ga", -0.06, 3.02, 2.82], ["Ga", 2.83, 3.02, -0.06], ["Ga", 0.0, 3.01, -2.87], ["Ga", -2.87, 3.01, 0.0]], "0": [["As", 1.54, -1.41, -1.54], ["As", -1.57, -1.4, 1.52], ["As", 1.44, 1.64, 1.45], ["As", -1.46, 1.62, -1.45], ["Ga", -0.02, -2.74, 2.86], ["Ga", -0.01, -2.74, -2.88], ["Ga", 2.87, -2.76, -0.01], ["Ga", -2.9, -2.75, -0.01], ["Ga", 2.83, 0.14, 2.83], ["Ga", -2.86, 0.14, -2.85], ["Ga", 2.85, 0.15, -2.87], ["Ga", -2.88, 0.15, 2.85], ["Ga", 2.83, 2.99, -0.02], ["Ga", -0.03, 2.99, 2.84], ["Ga", -2.85, 2.98, 0.0], ["Ga", -0.01, 2.98, -2.85]]}}}, "notes": {"on all the methods": ["Charges from +1 to −1 were calculated, in a supercell of 54 atoms whose images lie 12.0 Å apart. There, at one mean-value k-point, away from Γ, VASP relaxed 23 defect structures with PBEsol, and then, with r²SCAN, the best at each charge that the defect held. A relaxation stops, often at its first step in the second functional, once it is predicted to gain under 4 meV more in the first or 8 meV in the second (16 after its first step), and that gain is counted. One that runs out of steps may have up to 50 meV left. The size correction (after Kumagai and Oba) uses a static permittivity of 13.6. Of the structures in PBEsol, 12 began from random distortions, at charges of +1, 0 and −1. Where PBEsol left other forms near the best there, the lowest few were relaxed in r²SCAN too. That stage found no clearly lower state that is counted.", "Only the nearest neighbours are listed, so longer bonds may be left out.", "Every value leaves out spin–orbit coupling, which in r²SCAN narrows the host's gap by 0.11 eV (11%).", "The host was relaxed with its symmetry kept. On a coarser k-mesh that both codes took, VASP's gap with the supercell's PAW files differs from our DFT code's in HSE06 by −0.016 eV (−1.2%), and in DD-RSH-CAM by −0.075 eV (−4.7%). The conduction-band bottom is set by our DFT code's gap, so depths below it from VASP's cells would change by as much against VASP's own.", "DD-RSH-CAM's share of exact exchange comes from the electronic permittivity in r²SCAN, and wasn't made self-consistent. Fitted to the screening in the random-phase approximation on r²SCAN's bands, its inverse range is 1.20 Å⁻¹.", "The search can still miss a lower structure. In 91 settled defects of a random sample, twelve further random starting structures at each charge that they held lowered the least energy at some Fermi level by over 0.1 eV in 11, in r²SCAN's first supercell. The median of those falls was 0.4 eV (17% of the gap), and the largest 1.9 eV. Counting unstable charges too, 27 of 424 states fell by over 0.1 eV. This record's values include no such further random structures.", "To scale any error here, 0.1 eV is 7.4% of this crystal's gap in HSE06. The tests and other runs of ours that the methods' notes cite mostly used earlier builds of the programs."], "on r²SCAN": ["Aligned by the mean electrostatic potential, HSE06's valence-band top lies 0.17 eV below r²SCAN's, and its conduction-band bottom 0.25 eV above r²SCAN's, whose gap is 0.93 eV with the supercell's settings. Unless it is said below, a deep level stays put while those edges move, so its depth changes by that edge's shift.", "With r²SCAN, VASP also relaxed the states that are stable or nearly so in a larger supercell, of 128 atoms whose images lie 16.0 Å apart, and corrected them likewise. That changed their energies by +0.05 eV at +1, +0.02 eV at 0, +0.03 eV at 0 with the electron trapped and −0.05 eV at −1. In that cell they and the perfect crystal were last relaxed with four k-points in place of one, which by itself changed their energies by up to 0.04 eV, except that a state with a trapped or a widely spread carrier kept one, and takes that change from a state without it. The results include those changes, while the structures and the relaxation that follows a capture are the first cell's. Any other charge takes the change of the nearest one that was repeated without a trapped carrier. Counting from the valence-band top, the first cell alone gave (+1/0) at 1.10 eV.", "No negative state was found to be stable in the gap (though the crossing (0/−1) lies only 0.23 eV inside the conduction band).", "At a charge of +1, it has 4 As at 2.60 Å, where Ga had 4 As at 2.45 Å. At a charge of 0, with one unpaired electron and 76% of the atoms' spin on one Zr, it has 4 As at 2.60 to 2.62 Å, where Ga had 4 As at 2.45 Å.", "At a charge of 0 the defect can capture a hole from the valence-band top, which frees 1.06 eV. The atoms then move, by 1.1 amu^½ Å in mass-weighted distance, and give 0.10 eV to phonons, so the emission peaks at 0.96 eV. Of that relaxation, 0.03 eV is the correction for the cell's size, mostly for the ions' polarisation beyond it. The motion and its forces are only those within the cell. They relax too little within the cell for the phonons' energy to be told from noise, but by a classical estimate the band is 0.17 eV wide at half its height at 300 K. As it came, that energy is 28 meV, for a Huang–Rhys factor of 3.7, which is only for information. The two states' parabolas cross 2.3 eV up, which is the classical barrier to capture without light. Any error in HSE06's gap passes into these energies. This isn't the light of a transition within Zr's own d or f shells, which wasn't calculated. With so little relaxation the barrier can't be told from noise either. In our tests of an earlier version of this method in GaN, emission peaks were 0.15 to 0.9 eV too low, or 4 to 26% of its gap.", "Where Zr has a partly filled d or f shell, its levels are less sure, since r²SCAN misplaces such a shell.", "The chemical potentials rest on energies at 0 K in r²SCAN, by our DFT code, of the elements, the host and any competing phases, each relaxed within its symmetry and searched for lower magnetic states in small cells. Those phases were picked from lists of known and predicted crystals by earlier calculations and learned potentials' estimates, so one may have been missed. Unmeasured cells that seem to be only the host with a little of the guest weren't counted.", "The formation energy depends only on the difference between the two chemical potentials, and other pairs may give the same."], "on HSE06": ["Our DFT code then relaxed the perfect cell and four of the defect's structures in HSE06, on the same lattice. The perfect cell's atoms hardly moved. The valence-band top is the perfect cell's highest level, moved by HSE06's step from its k-point to the true top, and the gap of 1.4 eV is HSE06's by our DFT code.", "At each structure's end our DFT code searched for a lower electronic state, with the net spin free. The atoms were held in that search, so it can miss a state that is lower only once they have moved. For the states that count it found none more than 0.03 eV lower.", "With r²SCAN, VASP also relaxed the states that are stable or nearly so in a larger supercell, of 128 atoms whose images lie 16.0 Å apart, and corrected them likewise. That changed their energies by +0.05 eV at +1, +0.02 eV at 0 and −0.05 eV at −1. In that cell they and the perfect crystal were last relaxed with four k-points in place of one, which by itself changed their energies by up to 0.04 eV, except that a state with a trapped or a widely spread carrier kept one, and takes that change from a state without it. HSE06 wasn't run in that cell, and its energies at those charges are given the same changes. Any other charge takes the change of the nearest one that was repeated without a trapped carrier. Where its own electron is spread and not trapped, that state takes the change of the one without it.", "As the Fermi level rises through the gap, the defect's charge goes from +1 to 0. (+1/0) lies 1.05 eV above the valence-band top and 0.31 eV below the conduction-band bottom. No negative state was found to be stable in the gap (though the crossing (0/−1) lies only 0.31 eV inside the conduction band).", "Counting from the valence-band top, the study from r²SCAN's energies, in the same gap, has (+1/0) at 1.06 eV.", "At a charge of +1, it has 4 As at 2.57 to 2.60 Å, where Ga had 4 As at 2.45 Å. At a charge of 0, with one unpaired electron and 67% of the atoms' spin on one Zr, it has 4 As at 2.57 to 2.60 Å, where Ga had 4 As at 2.45 Å.", "The defect's own relaxation in HSE06 gained 0.01 eV at +1, 0.00 eV at 0 and 0.01 eV at −1.", "At a charge of 0 the defect can capture a hole from the valence-band top, which frees 1.05 eV. The atoms then move, by 1.2 amu^½ Å in mass-weighted distance, and give 0.10 eV to phonons, so the emission peaks at 0.94 eV. Of that relaxation, 0.03 eV is the correction for the cell's size, mostly for the ions' polarisation beyond it. The motion and its forces are only those within the cell. They relax too little within the cell for the phonons' energy to be told from noise, but by a classical estimate the band is 0.17 eV wide at half its height at 300 K. As it came, that energy is 27 meV, for a Huang–Rhys factor of 3.8, which is only for information. The two states' parabolas cross 2.2 eV up, which is the classical barrier to capture without light. Any error in HSE06's gap passes into these energies. This isn't the light of a transition within Zr's own d or f shells, which wasn't calculated. With so little relaxation the barrier can't be told from noise either. This hybrid's light, as it's calculated here, wasn't checked against measurement.", "Where Zr has a partly filled d or f shell, its levels are less sure, since its starting structures and spins come from semilocal functionals, and a hybrid too can misplace such a shell."], "on DD-RSH-CAM": ["Our DFT code then relaxed the perfect cell and four of the defect's structures in DD-RSH-CAM, on the same lattice. The perfect cell's atoms hardly moved. The valence-band top is the perfect cell's highest level, moved by DD-RSH-CAM's step from its k-point to the true top, and the gap of 1.6 eV is DD-RSH-CAM's by our DFT code. DD-RSH-CAM's share of exact exchange falls from 100% at short range to 9% at long range, which is the inverse of the crystal's electronic permittivity, and is half way between at 0.4 Å.", "At each structure's end our DFT code searched for a lower electronic state, with the net spin free. The atoms were held in that search, so it can miss a state that is lower only once they have moved. For the states that count it found none more than 0.03 eV lower.", "With r²SCAN, VASP also relaxed the states that are stable or nearly so in a larger supercell, of 128 atoms whose images lie 16.0 Å apart, and corrected them likewise. That changed their energies by +0.05 eV at +1, +0.02 eV at 0 and −0.05 eV at −1. In that cell they and the perfect crystal were last relaxed with four k-points in place of one, which by itself changed their energies by up to 0.04 eV, except that a state with a trapped or a widely spread carrier kept one, and takes that change from a state without it. DD-RSH-CAM wasn't run in that cell, and its energies at those charges are given the same changes. Any other charge takes the change of the nearest one that was repeated without a trapped carrier. Where its own electron is spread and not trapped, that state takes the change of the one without it.", "As the Fermi level rises through the gap, the defect's charge goes from +1 to 0. (+1/0) lies 1.10 eV above the valence-band top and 0.48 eV below the conduction-band bottom. No negative state was found to be stable in the gap (though the crossing (0/−1) lies only 0.11 eV inside the conduction band).", "Counting from the valence-band top, the study from r²SCAN's energies, in HSE06's gap of 1.4 eV, has (+1/0) at 1.06 eV. That puts (+1/0) 0.30 eV below HSE06's conduction-band bottom.", "At a charge of +1, it has 4 As at 2.58 Å, where Ga had 4 As at 2.45 Å. At a charge of 0, with one unpaired electron and 66% of the atoms' spin on one Zr, it has 4 As at 2.57 to 2.60 Å, where Ga had 4 As at 2.45 Å.", "The defect's own relaxation in DD-RSH-CAM gained 0.02 eV at +1, 0.00 eV at 0 and 0.01 eV at −1.", "At a charge of 0 the defect can capture a hole from the valence-band top, which frees 1.10 eV. The atoms then move, by 1.4 amu^½ Å in mass-weighted distance, and give 0.11 eV to phonons, so the emission peaks at 0.99 eV. Of that relaxation, 0.03 eV is the correction for the cell's size, mostly for the ions' polarisation beyond it. The motion and its forces are only those within the cell. They relax too little within the cell for the phonons' energy to be told from noise, but by a classical estimate the band is 0.18 eV wide at half its height at 300 K. As it came, that energy is 28 meV, for a Huang–Rhys factor of 4.0, which is only for information. The two states' parabolas cross 2.2 eV up, which is the classical barrier to capture without light. Any error in DD-RSH-CAM's gap passes into these energies. This isn't the light of a transition within Zr's own d or f shells, which wasn't calculated. With so little relaxation the barrier can't be told from noise either. This hybrid's light, as it's calculated here, wasn't checked against measurement.", "Where Zr has a partly filled d or f shell, its levels are less sure, since its starting structures and spins come from semilocal functionals, and a hybrid too can misplace such a shell."]}, "run_times": ["HSE06 single point, with a search for lower states, in our DFT code (54 atoms): 153 s on 8 vCPUs (AMD EPYC).", "HSE06 relaxation, with a search for lower states, in our DFT code (54 atoms): 97 s on 8 vCPUs (AMD EPYC).", "HSE06 band edges of the host in our DFT code (2 atoms): 4 s on 16 vCPUs (AMD EPYC).", "HSE06 relaxation, with a search for lower states, in our DFT code, 4 runs (54 atoms): 13 to 35 s each on one H200.", "DD-RSH-CAM single point, with a search for lower states, in our DFT code (54 atoms): 197 s on 8 vCPUs (AMD EPYC).", "DD-RSH-CAM relaxation, with a search for lower states, in our DFT code (54 atoms): 93 s on 8 vCPUs (AMD EPYC).", "DD-RSH-CAM band edges of the host in our DFT code (2 atoms): 6 s on 16 vCPUs (AMD EPYC).", "DD-RSH-CAM relaxation, with a search for lower states, in our DFT code, 4 runs (54 atoms): 31 to 37 s each on one H200.", "HSE06 single point, with a search for lower states, in our DFT code (54 atoms): 9 s on one H200.", "DD-RSH-CAM single point, with a search for lower states, in our DFT code (54 atoms): 21 s on one H200.", "HSE06 single point of a reference in our DFT code, 2 runs (2 to 4 atoms): 18 to 23 s each on 8 vCPUs (AMD EPYC).", "r²SCAN single point, with a search for lower states, in our DFT code, 3 runs (54 atoms): 32 to 112 s each on 8 vCPUs (AMD EPYC, Intel Xeon).", "r²SCAN single point of a reference in our DFT code, 2 runs (2 to 4 atoms): 4 to 11 s each on 8 vCPUs (AMD EPYC, Intel Xeon).", "G₀W₀ of the host in our DFT code (2 atoms): 6 s on 16 vCPUs (AMD EPYC).", "G₀W₀ of a doped supercell in our DFT code (54 atoms): 46 s on 16 vCPUs (AMD EPYC)."]}